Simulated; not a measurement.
{"material": "P6₃/mmc Os(10-10) on Pm-3m Ti₃AlN(100)", "family": "joints between two conductors", "design": {"substrate": "Ti3AlN", "film": "Os", "fit": 1}, "method": "One abrupt interface between two stoichiometric slabs in vacuum, at 0 K, with the film strained to the substrate. Each crystal was relaxed beforehand in r²SCAN+rVV10 in VASP. The learned potential PET-MAD ranked its faces and endings, and with D3 chose the arrangement, and but for a ferromagnet set the film's thinning and inner displacements and each slab's far face, which DFT holds as they are. r²SCAN+rVV10 in our DFT code (PAW, 480 eV, dipole correction) relaxed up to 6 Å on each side of the interface, and the same atoms of each slab alone, for up to three pairs of endings. The values are those of the pair with the highest work of separation less what its two cuts cost in the potential.", "check_against_measurements": {"summary": "The works were compared with published values for 30 pairs. The 6 pairs of solid elements, whose values rest on estimated surface energies, were 0.27 J/m² off (root mean square), but the 24 of a metal on a carbide, nitride or boride, mostly measured as liquid drops and then raised by 28% (the median by which the solid metals' calculated surface energies exceed their liquids' measured surface tensions), were 1.3 J/m² too high on average, and their differences hardly beat predicting none (1.15 against 1.26 J/m²). The work functions of 41 faces, nearly all of elements, were 0.31 eV off, and 0.11 eV too low on average. Works between other compounds, and the distance, are unchecked. About a fifth of the library was added after this comparison: most of its magnets, ordered alloys and semimetals, every crystal of over 24 atoms, and those with Pr, Nd or a noble gas.", "properties": {"work of separation": {"bar": "missed, with an error in a change of 1.18 J/m², against a bar of 0.45 and 1.44 for predicting no change", "least_change_taken_as_resolved": "1.45 J/m²"}, "contact potential": {"bar": "missed, with an error in a change of 0.41 eV, against a bar of 0.30 and 0.82 for predicting no change", "least_change_taken_as_resolved": "0.45 eV"}}}, "known_limit": "Where a line on other endings gives only their values, their warnings weren't printed. Such an ending may have a field, charge in its bands, next to no gap or rearranged atoms, as about half of those in a test of junctions did.", "warnings": ["Nothing tests whether the two crystals would react, or whether this interface could be grown. Other faces, endings or oxygen contents can give very different values."], "substrate": {"formula": "Ti3AlN", "space_group": "Pm-3m", "lattice_lengths_A": [4.11, 4.11, 4.11], "face": "(100)", "cells_in_the_ending": 1, "outer_planes_before_relaxing": "TiAl, Ti₂N at 2.1 Å", "bare_work_function_eV": 4.12}, "film": {"formula": "Os", "space_group": "P6_3/mmc", "lattice_lengths_A": [2.728, 2.728, 4.315], "face": "(10-10)", "cells_in_the_ending": 1, "outer_planes_before_relaxing": "Os, Os at 0.8 Å, Os at 2.4 Å", "bare_work_function_eV": 5.21}, "fit": "3 cells of Os(10-10) on 2 of Ti₃AlN(100), with [0001] along [010], in 33.8 Å² and 60 atoms; the film is strained by +0.4% and −4.8% in the plane and +1.3% along its normal", "values": {"work_of_separation_J_per_m2": 4.94, "shortest_distance_across_A": 2.38, "contact_potential_eV": 1.09}, "standard_errors": {"work_of_separation_J_per_m2": 0.06, "contact_potential_eV": 0.17}, "definitions": {"work_of_separation_J_per_m2": "The energy to part the interface into two relaxed slabs, with the film still strained.", "shortest_distance_across_A": "The shortest distance between an atom of the substrate and one of the film.", "contact_potential_eV": "The film's work function less the substrate's, on the bare faces that join.", "standard_errors": "Rough allowances for tied endings, a field in a slab or charge in r²SCAN's bands. They aren't statistical, and leave out the method's own error."}, "search": ["the learned potential PET-MAD, with D3's dispersion, relaxed 32 placings of 2 pairs of endings, and has a work of separation of 5.15 J/m² for this one", "Ti₃AlN ends, before relaxing and in one cell of its face, in TiAl, Ti₂N at 2.1 Å", "Os ends, before relaxing and in one cell of its face, in Os, Os at 0.8 Å, Os at 2.4 Å"], "other_endings": ["in the same DFT with Ti₃AlN ending in Ti₂N, TiAl at 2.1 Å, which ranks 0.12 J/m² behind: contact potential +1.43 eV and work of separation 4.81 J/m²", "another pair of endings ties with the first, in this ranking or in the potential's alone, so its values could have come first"], "bonding": "shortest distance across 2.38 Å (Os–Al, the film's atom first); contacts within 1.17 times their covalent radii and 0.7 Å of both atoms' shortest: Os–Al 8.9 per nm² at 2.38–2.51 Å, Os–Ti 23.7 per nm² at 2.70–3.37 Å", "structure": {"cell_A": [[4.11, 0.0, 0.0], [0.0, 8.219, 0.0], [0.0, 0.0, 35.84]], "symbols": "Ti Ti N Ti Al Ti Ti N Ti Al Ti Ti N Ti Al Ti Ti N Ti Al Ti Ti N Ti Al Ti Ti N Ti Al Os Os Os Os Os Os Os Os Os Os Os Os Os Os Os Os Os Os Os Os Os Os Os Os Os Os Os Os Os Os", "substrate_atoms": 30, "positions_from_the_learned_potential_A": [[4.11, 2.06, 6.94], [2.05, 8.22, 6.94], [2.05, 2.05, 6.61], [2.05, 2.06, 8.81], [4.11, 0.0, 8.8], [4.1, 2.05, 10.85], [2.05, 0.0, 10.85], [2.05, 2.06, 10.86], [2.06, 2.02, 12.89], [4.11, 8.22, 12.86], [4.11, 1.97, 14.88], [2.06, 0.0, 14.93], [2.05, 2.05, 15.0], [2.06, 2.19, 17.17], [4.11, 0.0, 16.86], [4.11, 6.17, 6.94], [2.05, 4.11, 6.94], [2.05, 6.16, 6.61], [2.05, 6.17, 8.81], [4.11, 4.11, 8.8], [4.1, 6.16, 10.85], [2.05, 4.11, 10.85], [2.05, 6.17, 10.86], [2.06, 6.2, 12.9], [4.11, 4.11, 12.88], [4.11, 6.24, 14.88], [2.06, 4.11, 14.81], [2.05, 6.17, 15.01], [2.06, 6.02, 17.17], [0.0, 4.11, 16.57], [2.05, 8.21, 29.23], [0.0, 6.84, 28.53], [2.06, 6.84, 26.95], [0.0, 5.47, 26.15], [2.06, 8.21, 24.54], [0.0, 6.85, 23.73], [2.06, 6.85, 22.12], [0.0, 5.47, 21.38], [2.06, 8.21, 19.7], [0.0, 6.8, 18.91], [2.05, 2.73, 29.23], [0.0, 1.36, 28.53], [2.06, 1.36, 26.95], [0.0, 8.21, 26.15], [2.06, 2.73, 24.54], [0.0, 1.36, 23.73], [2.06, 1.34, 22.12], [0.0, 8.21, 21.3], [2.06, 2.74, 19.81], [0.0, 1.4, 18.92], [2.05, 5.47, 29.23], [0.0, 4.1, 28.53], [2.06, 4.1, 26.95], [0.0, 2.73, 26.15], [2.06, 5.47, 24.54], [0.0, 4.1, 23.76], [2.06, 4.1, 22.18], [0.0, 2.73, 21.38], [2.06, 5.46, 19.81], [0.0, 4.1, 18.96]], "relaxed_positions_A": [[4.11, 2.06, 6.94], [2.05, 8.22, 6.94], [2.05, 2.05, 6.61], [2.05, 2.06, 8.81], [4.11, 0.0, 8.8], [4.1, 2.05, 10.85], [2.05, 0.0, 10.85], [2.05, 2.06, 10.86], [2.05, 2.03, 12.91], [4.11, 8.22, 12.9], [4.11, 1.99, 14.9], [2.05, -0.0, 14.95], [2.05, 2.03, 15.05], [2.05, 2.2, 17.22], [4.11, -0.0, 16.93], [4.11, 6.17, 6.94], [2.05, 4.11, 6.94], [2.05, 6.16, 6.61], [2.05, 6.17, 8.81], [4.11, 4.11, 8.8], [4.1, 6.16, 10.85], [2.05, 4.11, 10.85], [2.05, 6.17, 10.86], [2.05, 6.18, 12.91], [4.11, 4.11, 12.91], [4.11, 6.22, 14.9], [2.05, 4.11, 14.86], [2.05, 6.18, 15.05], [2.05, 6.01, 17.22], [-0.0, 4.11, 16.64], [2.05, 8.21, 29.32], [0.0, 6.84, 28.61], [2.06, 6.84, 27.04], [0.0, 5.47, 26.23], [2.06, 8.21, 24.63], [0.0, 6.84, 23.8], [2.06, 6.86, 22.19], [0.0, 5.47, 21.43], [2.06, 8.21, 19.76], [0.0, 6.81, 19.0], [2.05, 2.73, 29.32], [0.0, 1.36, 28.61], [2.06, 1.36, 27.04], [0.0, 8.21, 26.23], [2.06, 2.73, 24.63], [0.0, 1.36, 23.8], [2.06, 1.35, 22.19], [0.0, 8.21, 21.35], [2.06, 2.74, 19.86], [0.0, 1.39, 19.01], [2.05, 5.47, 29.32], [0.0, 4.1, 28.61], [2.06, 4.1, 27.04], [0.0, 2.73, 26.23], [2.06, 5.47, 24.63], [0.0, 4.1, 23.82], [2.06, 4.1, 22.24], [0.0, 2.73, 21.43], [2.06, 5.46, 19.86], [0.0, 4.1, 19.02]], "largest_force_eV_per_A": 0.036}, "run_times": ["structure search with the learned potential PET-MAD and D3 (60 atoms): 145 s on 16 vCPUs (AMD EPYC).", "r²SCAN+rVV10 relaxation of a slab in our DFT code, 5 runs (30 to 60 atoms): 22 to 277 s each on 16 vCPUs (AMD EPYC).", "r²SCAN+rVV10 single point of a slab in our DFT code, 5 runs (30 to 60 atoms): 13 to 147 s each on 16 vCPUs (AMD EPYC, Intel Xeon)."]}